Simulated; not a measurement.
{"formula": "SrSb2Se4", "space_group": "Cmcm", "property": "orbital make-up of the electronic states", "method": {"name": "r²SCAN+rVV10, with Löwdin's projections of the states", "program": "our DFT code", "known_error": "In our tests on 61 crystals, our DFT code and VASP agreed within 0.05 eV on a centre and 1 point on a share nine times in ten, but another choice of orbitals often changes a share by 10 to 60% of itself, and typically moves a centre by 0.1 eV, or by 0.3 for an early metal's d and 0.7 for a metal's p."}, "notes": ["Our DFT code projects the states on free atoms' orbitals, made orthogonal by Löwdin's method, and our own script averages over energy, so counts and shares are approximate.", "A shell's centre is the mean energy of the middle 80% of its filled states, over all its element's atoms, and its marks are the means around their 10% and 90% points. Its count includes its share of the bonds, so a formally empty shell has one too.", "Energies are from the valence-band top, and states are counted down to −17 eV. A shell may have gaps between its marks, so its centre is a mean and needn't be a level. Weight in a distant band can pull a mark far out, and the centre too.", "The shares of the highest filled and the lowest empty state are means over any states that are degenerate with them. Those within 0.3 eV can differ, since a flatter band nearby can outweigh that state.", "The rest of the states lies in shells that aren't named, such as most elements' outer s, or in no orbital, as between the atoms. Most metals' empty p shells aren't projected on, so their neighbours' counts and shares take in part of that weight.", "The empty d shell of Sr is projected on for the shares, and not for the counts.", "The d shell of Sr is wide enough to take in part of the neighbours' states, so its weight in the filled states can be too high.", "These states are calculated without spin–orbit coupling, which would split Sb 5p and Se 4p, and could mix or swap the make-up of the band edges.", "The remaining notes are on the crystal's structure and ground state.", "The ground state's two gaps alone don't show whether spin–orbit coupling has inverted the bands.", "With spin–orbit coupling a gap in r²SCAN+rVV10 is usually too narrow, unless the bands are inverted, so it needn't be nearer the real one than the gap without."], "caution": "The crystal's structure or ground state is in some doubt; see the notes after the results.", "values": {"filled_shells": {"Sb 5s": {"electrons_per_atom": 1.9, "centre_eV": -8.58, "lower_mark_eV": -12.9, "upper_mark_eV": -1.1}, "Sb 5p": {"electrons_per_atom": 2.4, "centre_eV": null, "lower_mark_eV": null, "upper_mark_eV": -2.4}, "Se 4p": {"electrons_per_atom": 4.8, "centre_eV": -2.67, "lower_mark_eV": -5.5, "upper_mark_eV": -0.9}}, "shares_within_0.3_eV_of_the_valence_band_top_percent": {"Se 4p": 70, "Sb 5s": 20, "Sb 5p": 4, "Sr 4d": 3, "the rest": 3}, "shares_within_0.3_eV_of_the_conduction_band_bottom_percent": {"Sb 5p": 59, "Se 4p": 21, "Sb 5s": 3, "Sr 4d": 2, "the rest": 15}, "shares_of_the_highest_filled_state_percent": {"Se 4p": 73, "Sb 5s": 21, "Sb 5p": 2, "the rest": 3}, "shares_of_the_lowest_empty_state_percent": {"Sb 5p": 67, "Se 4p": 13, "Sb 5s": 3, "the rest": 16}}, "structure": {"cell": {"a": 4.119, "b": 13.467, "c": 14.03}, "sites": [["Sr", "4c", 0, 0.1109, 0.25], ["Sb", "8f", 0, 0.3661, 0.0694], ["Se", "4a", 0, 0, 0], ["Se", "4c", 0, 0.4466, 0.25], ["Se", "8f", 0, 0.2711, 0.6164]], "relaxed_in": "r²SCAN+rVV10", "starting_structure": "a calculated one from the Alexandria database"}, "ground_state": {"method": "r²SCAN+rVV10", "program": "our DFT code", "energy_above_hull_meV_per_atom": 62, "magnetic_order": "none"}, "notes_on_the_results": {"notes": ["Part of Sb 5p lies far down, among the s bands, which pull its lower mark down to −11.7 eV, and can pull its centre too, which comes out at −4.68 eV, so neither is given as a value.", "The remaining notes are on the crystal's structure and ground state.", "In r²SCAN+rVV10, a gap as narrow as this crystal's is often half the real one, or less."]}, "run_times": {"this_property": ["Our DFT code, r²SCAN+rVV10 single point with density of states, 2 runs (14 atoms, 192 k-points, 784-point k-mesh for the density of states): 50 to 55 s each on 16 vCPUs (AMD EPYC).", "Of these, the runs added for the analysis of the shells (methods run: r²SCAN+rVV10) used 15 vCPU-minutes.", "Of these, the runs added for the analysis of the band edges (methods run: r²SCAN+rVV10) used 13 vCPU-minutes.", "A calculation may also rest on runs that weren't added for it."]}}